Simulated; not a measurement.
{"formula": "Zn4BeS5", "space_group": "I-4m2", "property": "surface energy and band edges", "of": {"face": "(1 0 0)", "termination": "Zn4BeS5, with Zn4BeS5 at 1.86 Å beneath it as cut"}, "method": {"name": "r²SCAN on a slab, with HSE06 for the band edges that are marked so", "program": "dft", "known_error": "In our tests on ten faces, ionisation energies were on average 0.4 eV off in HSE06 and 0.8 in r²SCAN, and up to 1.1 and 1.7 too low (MgO), and seven faces' affinities 0.3 and 0.4 eV off on average, and up to 0.9 and 1.2; the surface energy is untested."}, "notes": ["The cut breaks 8.1 Zn–S (2.32 to 2.33 Å) and 2.0 Be–S (2.17 Å) bonds per nm², for the two new faces together.", "The slab is bare and stoichiometric. A learned potential (PET-OMat) chose its cut and starting positions, from which r²SCAN relaxed it, with its middle held. A reconstruction may have been missed.", "The remaining notes are on the crystal's structure and ground state.", "The gap in r²SCAN is typically 20 to 30% too narrow, by our tests."], "values": {"surface_energy_J_per_m2": 0.55, "ionisation_energy_eV": 6.32, "electron_affinity_eV": 3.22, "ionisation_energy_hse06_eV": 6.76, "electron_affinity_hse06_eV": 3.0, "gap_at_face_eV": 3.1, "tensile_surface_stress_averaged_over_directions_N_per_m": 0.3, "outer_atoms_move_out_from_slab_middle_A": {"S": {"least": -0.09, "greatest": 0.21}, "Zn": {"least": -0.49, "greatest": -0.35}, "Be": -0.52}}, "structure": {"cell": {"a": 3.726, "c": 26.625}, "sites": [["Zn", "4e", 0, 0, 0.1981], ["Zn", "4e", 0, 0, 0.4057], ["Be", "2a", 0, 0, 0], ["S", "2c", 0, 0.5, 0.25], ["S", "4f", 0, 0.5, 0.042], ["S", "4f", 0, 0.5, 0.6462]], "relaxed_in": "r²SCAN", "starting_structure": "a calculated one, made by putting other elements into a structure from the Materials Project or the Crystallography Open Database and relaxing it with the learned potential PET-OMat", "slab": {"atoms": 90, "thickness_A": 16.8, "surface_cell": {"a": 3.73, "b": 26.63, "gamma": 90.0}}}, "ground_state": {"method": "r²SCAN", "program": "dft", "energy_above_hull_meV_per_atom": 22, "magnetic_order": "none"}, "run_times": {"this_property": ["The learned potential PET-OMat, first guess at the structure, which DFT may not use (10 atoms): 8 s on 4 vCPUs (AMD EPYC).", "The learned potential PET-OMat, screening and relaxations of candidate slabs, 4 runs (at most 128 atoms): from 47 s (1 face) to 3.9 min (14 faces) on 16 vCPUs, summing to 6.8 min.", "r²SCAN relaxation in a fixed cell (60 atoms, 4 k-points, cell with vacuum, 4 steps): 2.1 min on 4 vCPUs (Intel Xeon Platinum 8259CL).", "r²SCAN single point (60 atoms, 8 k-points, cell with vacuum): 4 s on one H100 GPU.", "r²SCAN single point, 3 runs (10 atoms): from 9 s (104 k-points) to 28 s (84 k-points) on 4 vCPUs, summing to 50 s.", "r²SCAN relaxation in a fixed cell, 5 runs (cell with vacuum): from 13 s (20 atoms, 16 k-points, 4 steps) to 60 s (90 atoms, 4 k-points, 5 steps) on 16 vCPUs (Intel Xeon), summing to 3.3 min.", "r²SCAN single point, 9 runs: from 15 s (60 atoms, 3 k-points, cell with vacuum) to 3.5 min (50 atoms, 60 k-points, cell with vacuum) on 16 vCPUs, summing to 11 min.", "r²SCAN single point, 5 runs: from 8 s (20 atoms, 9 k-points, cell with vacuum) to 33 s (60 atoms, 4 k-points, cell with vacuum) on 4 vCPUs, summing to 1.7 min.", "r²SCAN single point with band energies, 3 runs (cell with vacuum): from 43 s (40 atoms, 16 k-points, bands at 28 k-points) to 2.6 min (90 atoms, 8 k-points, bands at 13 k-points) on 16 vCPUs (Intel Xeon), summing to 5.4 min.", "r²SCAN single point with band energies, 2 runs (10 atoms, bands at 1 k-point): 4 s (49 k-points) and 6 s (25 k-points) on 4 vCPUs.", "HSE06 single point with band energies (10 atoms, 25 k-points, bands at 3 k-points): 11 s on 16 vCPUs (Intel Xeon).", "HSE06 single point, 3 runs (cell with vacuum): from 23 s (20 atoms, 9 k-points) to 2.4 min (60 atoms, 4 k-points) on 16 vCPUs, summing to 5.2 min.", "Together these used 8.9 vCPU-hours and 4 s of an H100.", "These runs were for 5 cuts of its faces together."]}}